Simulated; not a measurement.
{"material": "amorphous Al₀.₆Y₀.₄O₁.₅ on 4H-SiC", "family": "amorphous insulators on GaN and silicon carbide", "design": {"channel": "4H-SiC", "host": "Al", "guest": "Y", "share": 0.4, "nitrogen": 0}, "what": "one periodic stack of amorphous Al₀.₆Y₀.₄O₁.₅ and 4H-SiC(0001), with two interfaces", "formula": "Al25Y17C120H24O75Si120", "method": "Quenched from the melt with the learned potential PET-MAD, and partly relaxed in r²SCAN with the channel's inner planes held. The barriers use this stack's line-up, HSE06 edges for the channel, and dielectric-dependent PBE0 edges for the vibrating glass. The channel is two mirrored halves, whose backs are capped with hydrogen and face each other across a gap.", "check_against_measurements": {"summary": "Barriers for holes were compared with 18 photoemission values from three groups, mostly of simple oxides on GaN. A change of insulator within one group's values was 0.63 eV off, against 1.03 eV for predicting no change, but among the metal oxides alone it was hardly better than predicting no change. Barriers for electrons failed the same check (1.6 eV off, no better than no change), and oxynitrides, the interface's own dipole and the other properties are unchecked.", "properties": {"barrier for holes": {"bar": "missed, with an error in a change of 0.63 eV, where 0.5 was allowed and predicting no change gives 1.03", "least_change_taken_as_resolved": "0.65 eV"}}, "failed": {"barrier for electrons": "an error in a change of 1.63 eV, against a bar of 0.50 and 1.60 for predicting no change"}}, "known_limit": "Against 12 measured cases on GaN and SiC, ten of this method's conduction edges were within about 0.8 eV, as often high as low. MgO's was about 3 eV too low, and that of an oxide of Al and Ti 1.5 eV too high. So a change in the barrier for electrons between insulators was no better than predicting none.", "caveats": ["By our own rule, a cell is partly crystallised if its cations' strongest Bragg peak is over half a perfect crystal's. Glassy ones have 0.15 to 0.4 of it, and some lie between.", "The hybrid's gaps of these glasses can miss those of real films by about 2 eV either way. Silica's is 9.9 eV against a measured 8.9 (Afanas'ev and Stesmans, 2000), and MgO's barriers on GaN are 2.3 eV for holes and 0.1 for electrons, against a measured 1.2 and 2.8 (Supardan and colleagues, 2019)."], "against_photoemission": "This very pair wasn't compared. In the check's Al₂O₃ on 4H-SiC, the insulator's conduction edge over the channel's valence edge is 0.82 eV below one group's measured value, and the barrier for holes is 0.71 eV above one group's measured value. This design may miss by another amount.", "quench_ps": 13.8, "partly_crystallised": false, "strongest_bragg_peak_of_the_cations": 0.148, "barriers_ev": {"electrons": 0.853, "holes": 2.645}, "r2scan_gap_at_one_k_point_ev": 2.679, "largest_force_left_ev_angstrom": 0.063, "structure_from_learned_potential": {"lattice_angstrom": [[9.228, 5.328, 0.0], [-9.228, 5.328, 0.0], [0.0, 0.0, 45.231]], "sites_fractional": [["Si", 0.9924, 0.4938, 0.607], ["Si", 0.1619, 0.8322, 0.6061], ["Si", 0.9987, 0.0025, 0.6063], ["Si", 0.1605, 0.3323, 0.6059], ["Si", 0.3303, 0.6652, 0.6049], ["Si", 0.3266, 0.1663, 0.6053], ["Si", 0.4968, 0.4993, 0.6071], ["Si", 0.6672, 0.8346, 0.6066], ["Si", 0.496, 0.9962, 0.6074], ["Si", 0.6548, 0.3303, 0.6061], ["Si", 0.8299, 0.6651, 0.6072], ["Si", 0.8305, 0.1654, 0.6058], ["C", 0.1605, 0.6637, 0.5927], ["C", 0.3304, 0.9992, 0.5928], ["C", 0.1627, 0.1674, 0.5916], ["C", 0.3302, 0.4984, 0.5927], ["C", 0.4981, 0.8325, 0.5921], ["C", 0.4931, 0.3326, 0.5914], ["C", 0.6638, 0.665, 0.593], ["C", 0.8325, 0.0007, 0.5918], ["C", 0.6614, 0.1647, 0.5934], ["C", 0.8275, 0.4968, 0.5931], ["C", 0.9963, 0.833, 0.5929], ["C", 0.9962, 0.3325, 0.5916], ["Si", 0.1652, 0.6659, 0.5505], ["Si", 0.3331, 0.9998, 0.5506], ["Si", 0.1658, 0.1669, 0.55], ["Si", 0.3331, 0.4996, 0.5504], ["Si", 0.4999, 0.8335, 0.5504], ["Si", 0.4989, 0.3335, 0.5501], ["Si", 0.6661, 0.6662, 0.5508], ["Si", 0.8334, 0.0002, 0.5503], ["Si", 0.6654, 0.166, 0.5508], ["Si", 0.8323, 0.4994, 0.5507], ["Si", 0.9992, 0.8332, 0.5506], ["Si", 0.9994, 0.3332, 0.5501], ["C", 0.1667, 0.5, 0.5364], ["C", 0.3333, 0.8333, 0.5364], ["C", 0.1667, 1.0, 0.5364], ["C", 0.3333, 0.3333, 0.5364], ["C", 0.5, 0.6667, 0.5364], ["C", 0.5, 0.1667, 0.5364], ["C", 0.6667, 0.5, 0.5364], ["C", 0.8333, 0.8333, 0.5364], ["C", 0.6667, 1.0, 0.5364], ["C", 0.8333, 0.3333, 0.5364], ["C", 0.0, 0.6667, 0.5364], ["C", 0.0, 0.1667, 0.5364], ["Si", 0.1667, 0.5, 0.4945], ["Si", 0.3333, 0.8333, 0.4945], ["Si", 0.1667, 1.0, 0.4945], ["Si", 0.3333, 0.3333, 0.4945], ["Si", 0.5, 0.6667, 0.4945], ["Si", 0.5, 0.1667, 0.4945], ["Si", 0.6667, 0.5, 0.4945], ["Si", 0.8333, 0.8333, 0.4945], ["Si", 0.6667, 1.0, 0.4945], ["Si", 0.8333, 0.3333, 0.4945], ["Si", 0.0, 0.6667, 0.4945], ["Si", 0.0, 0.1667, 0.4945], ["C", 0.1667, 0.6667, 0.4806], ["C", 0.3333, 0.0, 0.4806], ["C", 0.1667, 0.1667, 0.4806], ["C", 0.3333, 0.5, 0.4806], ["C", 0.5, 0.8333, 0.4806], ["C", 0.5, 0.3333, 0.4806], ["C", 0.6667, 0.6667, 0.4806], ["C", 0.8333, 0.0, 0.4806], ["C", 0.6667, 0.1667, 0.4806], ["C", 0.8333, 0.5, 0.4806], ["C", 0.0, 0.8333, 0.4806], ["C", 0.0, 0.3333, 0.4806], ["Si", 0.1667, 0.6667, 0.4389], ["Si", 0.3333, 0.0, 0.4389], ["Si", 0.1667, 0.1667, 0.4389], ["Si", 0.3333, 0.5, 0.4389], ["Si", 0.5, 0.8333, 0.4389], ["Si", 0.5, 0.3333, 0.4389], ["Si", 0.6667, 0.6667, 0.4389], ["Si", 0.8333, 0.0, 0.4389], ["Si", 0.6667, 0.1667, 0.4389], ["Si", 0.8333, 0.5, 0.4389], ["Si", 0.0, 0.8333, 0.4389], ["Si", 0.0, 0.3333, 0.4389], ["C", 1.0, 0.5, 0.4251], ["C", 0.1667, 0.8333, 0.4251], ["C", 0.0, 0.0, 0.4251], ["C", 0.1667, 0.3333, 0.4251], ["C", 0.3333, 0.6667, 0.4251], ["C", 0.3333, 0.1667, 0.4251], ["C", 0.5, 0.5, 0.4251], ["C", 0.6667, 0.8333, 0.4251], ["C", 0.5, 1.0, 0.4251], ["C", 0.6667, 0.3333, 0.4251], ["C", 0.8333, 0.6667, 0.4251], ["C", 0.8333, 0.1667, 0.4251], ["Si", 1.0, 0.5, 0.3832], ["Si", 0.1667, 0.8333, 0.3832], ["Si", 0.0, 0.0, 0.3832], ["Si", 0.1667, 0.3333, 0.3832], ["Si", 0.3333, 0.6667, 0.3832], ["Si", 0.3333, 0.1667, 0.3832], ["Si", 0.5, 0.5, 0.3832], ["Si", 0.6667, 0.8333, 0.3832], ["Si", 0.5, 1.0, 0.3832], ["Si", 0.6667, 0.3333, 0.3832], ["Si", 0.8333, 0.6667, 0.3832], ["Si", 0.8333, 0.1667, 0.3832], ["C", 0.1667, 0.6667, 0.3693], ["C", 0.3333, 0.0, 0.3693], ["C", 0.1667, 0.1667, 0.3693], ["C", 0.3333, 0.5, 0.3693], ["C", 0.5, 0.8333, 0.3693], ["C", 0.5, 0.3333, 0.3693], ["C", 0.6667, 0.6667, 0.3693], ["C", 0.8333, 0.0, 0.3693], ["C", 0.6667, 0.1667, 0.3693], ["C", 0.8333, 0.5, 0.3693], ["C", 0.0, 0.8333, 0.3693], ["C", 0.0, 0.3333, 0.3693], ["H", 0.1667, 0.6667, 0.3456], ["H", 0.3333, 0.0, 0.3456], ["H", 0.1667, 0.1667, 0.3456], ["H", 0.3333, 0.5, 0.3456], ["H", 0.5, 0.8333, 0.3456], ["H", 0.5, 0.3333, 0.3456], ["H", 0.6667, 0.6667, 0.3456], ["H", 0.8333, 0.0, 0.3456], ["H", 0.6667, 0.1667, 0.3456], ["H", 0.8333, 0.5, 0.3456], ["H", 0.0, 0.8333, 0.3456], ["H", 0.0, 0.3333, 0.3456], ["Si", 0.0073, 0.5049, 0.0022], ["Si", 0.1715, 0.8417, 0.9987], ["Si", 0.9943, 0.9953, 0.0006], ["Si", 0.1674, 0.3377, 0.998], ["Si", 0.3383, 0.6717, 0.0008], ["Si", 0.342, 0.1694, 0.9987], ["Si", 0.5019, 0.5011, 0.9978], ["Si", 0.6699, 0.8366, 0.0015], ["Si", 0.5058, 0.0052, 0.0006], ["Si", 0.6753, 0.3419, 0.9999], ["Si", 0.8393, 0.6714, 0.0012], ["Si", 0.8362, 0.1703, 0.999], ["C", 0.1726, 0.674, 0.0137], ["C", 0.338, 0.0032, 0.0139], ["C", 0.1684, 0.1674, 0.011], ["C", 0.3357, 0.5021, 0.0128], ["C", 0.504, 0.8371, 0.0144], ["C", 0.5051, 0.3373, 0.0129], ["C", 0.6694, 0.6683, 0.0132], ["C", 0.8337, 0.0033, 0.0147], ["C", 0.6708, 0.1729, 0.0134], ["C", 0.8389, 0.5053, 0.0145], ["C", 0.0038, 0.8357, 0.0145], ["C", 0.0027, 0.3356, 0.0141], ["Si", 0.168, 0.6684, 0.0557], ["Si", 0.3339, 0.0005, 0.0555], ["Si", 0.167, 0.1669, 0.0546], ["Si", 0.3335, 0.4999, 0.0551], ["Si", 0.5006, 0.834, 0.0561], ["Si", 0.5007, 0.3338, 0.0552], ["Si", 0.6668, 0.6666, 0.0555], ["Si", 0.8333, 0.0008, 0.056], ["Si", 0.6673, 0.1679, 0.0555], ["Si", 0.8339, 0.5006, 0.0562], ["Si", 0.0009, 0.8337, 0.056], ["Si", 0.0005, 0.3333, 0.0556], ["C", 0.1667, 0.5, 0.0695], ["C", 0.3333, 0.8333, 0.0695], ["C", 0.1667, 1.0, 0.0695], ["C", 0.3333, 0.3333, 0.0695], ["C", 0.5, 0.6667, 0.0695], ["C", 0.5, 0.1667, 0.0695], ["C", 0.6667, 0.5, 0.0695], ["C", 0.8333, 0.8333, 0.0695], ["C", 0.6667, 1.0, 0.0695], ["C", 0.8333, 0.3333, 0.0695], ["C", 0.0, 0.6667, 0.0695], ["C", 0.0, 0.1667, 0.0695], ["Si", 0.1667, 0.5, 0.1113], ["Si", 0.3333, 0.8333, 0.1113], ["Si", 0.1667, 1.0, 0.1113], ["Si", 0.3333, 0.3333, 0.1113], ["Si", 0.5, 0.6667, 0.1113], ["Si", 0.5, 0.1667, 0.1113], ["Si", 0.6667, 0.5, 0.1113], ["Si", 0.8333, 0.8333, 0.1113], ["Si", 0.6667, 1.0, 0.1113], ["Si", 0.8333, 0.3333, 0.1113], ["Si", 0.0, 0.6667, 0.1113], ["Si", 0.0, 0.1667, 0.1113], ["C", 0.1667, 0.6667, 0.1253], ["C", 0.3333, 0.0, 0.1253], ["C", 0.1667, 0.1667, 0.1253], ["C", 0.3333, 0.5, 0.1253], ["C", 0.5, 0.8333, 0.1253], ["C", 0.5, 0.3333, 0.1253], ["C", 0.6667, 0.6667, 0.1253], ["C", 0.8333, 0.0, 0.1253], ["C", 0.6667, 0.1667, 0.1253], ["C", 0.8333, 0.5, 0.1253], ["C", 0.0, 0.8333, 0.1253], ["C", 0.0, 0.3333, 0.1253], ["Si", 0.1667, 0.6667, 0.167], ["Si", 0.3333, 0.0, 0.167], ["Si", 0.1667, 0.1667, 0.167], ["Si", 0.3333, 0.5, 0.167], ["Si", 0.5, 0.8333, 0.167], ["Si", 0.5, 0.3333, 0.167], ["Si", 0.6667, 0.6667, 0.167], ["Si", 0.8333, 0.0, 0.167], ["Si", 0.6667, 0.1667, 0.167], ["Si", 0.8333, 0.5, 0.167], ["Si", 0.0, 0.8333, 0.167], ["Si", 0.0, 0.3333, 0.167], ["C", 1.0, 0.5, 0.1808], ["C", 0.1667, 0.8333, 0.1808], ["C", 0.0, 0.0, 0.1808], ["C", 0.1667, 0.3333, 0.1808], ["C", 0.3333, 0.6667, 0.1808], ["C", 0.3333, 0.1667, 0.1808], ["C", 0.5, 0.5, 0.1808], ["C", 0.6667, 0.8333, 0.1808], ["C", 0.5, 1.0, 0.1808], ["C", 0.6667, 0.3333, 0.1808], ["C", 0.8333, 0.6667, 0.1808], ["C", 0.8333, 0.1667, 0.1808], ["Si", 1.0, 0.5, 0.2227], ["Si", 0.1667, 0.8333, 0.2227], ["Si", 0.0, 0.0, 0.2227], ["Si", 0.1667, 0.3333, 0.2227], ["Si", 0.3333, 0.6667, 0.2227], ["Si", 0.3333, 0.1667, 0.2227], ["Si", 0.5, 0.5, 0.2227], ["Si", 0.6667, 0.8333, 0.2227], ["Si", 0.5, 1.0, 0.2227], ["Si", 0.6667, 0.3333, 0.2227], ["Si", 0.8333, 0.6667, 0.2227], ["Si", 0.8333, 0.1667, 0.2227], ["C", 0.1667, 0.6667, 0.2366], ["C", 0.3333, 0.0, 0.2366], ["C", 0.1667, 0.1667, 0.2366], ["C", 0.3333, 0.5, 0.2366], ["C", 0.5, 0.8333, 0.2366], ["C", 0.5, 0.3333, 0.2366], ["C", 0.6667, 0.6667, 0.2366], ["C", 0.8333, 0.0, 0.2366], ["C", 0.6667, 0.1667, 0.2366], ["C", 0.8333, 0.5, 0.2366], ["C", 0.0, 0.8333, 0.2366], ["C", 0.0, 0.3333, 0.2366], ["H", 0.1667, 0.6667, 0.2603], ["H", 0.3333, 0.0, 0.2603], ["H", 0.1667, 0.1667, 0.2603], ["H", 0.3333, 0.5, 0.2603], ["H", 0.5, 0.8333, 0.2603], ["H", 0.5, 0.3333, 0.2603], ["H", 0.6667, 0.6667, 0.2603], ["H", 0.8333, 0.0, 0.2603], ["H", 0.6667, 0.1667, 0.2603], ["H", 0.8333, 0.5, 0.2603], ["H", 0.0, 0.8333, 0.2603], ["H", 0.0, 0.3333, 0.2603], ["Al", 0.3215, 0.823, 0.6571], ["Y", 0.9879, 0.8379, 0.6758], ["Y", 0.9676, 0.7396, 0.8216], ["O", 0.2982, 0.9563, 0.7491], ["Al", 0.2422, 0.0162, 0.9392], ["O", 0.6595, 0.7974, 0.7532], ["Y", 0.5898, 0.3528, 0.7953], ["Al", 0.5165, 0.5039, 0.9237], ["Al", 0.6108, 0.4134, 0.7279], ["Y", 0.9417, 0.3306, 0.8618], ["O", 0.9548, 0.9626, 0.9652], ["O", 0.8987, 0.1987, 0.7423], ["O", 0.1453, 0.3265, 0.6427], ["O", 0.1536, 0.6604, 0.746], ["O", 0.8608, 0.9225, 0.9095], ["O", 0.1479, 0.0815, 0.9193], ["Y", 0.7979, 0.4744, 0.6734], ["O", 0.4738, 0.4241, 0.8261], ["O", 0.5336, 0.7048, 0.8159], ["O", 0.5183, 0.9995, 0.9642], ["O", 0.361, 0.0116, 0.9124], ["O", 0.4584, 0.8567, 0.7848], ["O", 0.3177, 0.1778, 0.6419], ["O", 0.5382, 0.297, 0.6972], ["Y", 0.3175, 0.1488, 0.726], ["O", 0.753, 0.13, 0.839], ["Al", 0.1417, 0.8017, 0.7627], ["O", 0.4735, 0.3868, 0.753], ["Y", 0.2414, 0.2662, 0.819], ["O", 0.6366, 0.581, 0.8658], ["O", 0.9308, 0.522, 0.9131], ["O", 0.3166, 0.3224, 0.6861], ["O", 0.1552, 0.3461, 0.962], ["Y", 0.3628, 0.553, 0.6802], ["Al", 0.8346, 0.0224, 0.8329], ["O", 0.2003, 0.7118, 0.894], ["Al", 0.6124, 0.1295, 0.8595], ["O", 0.3621, 0.5068, 0.9088], ["Y", 0.7283, 0.9928, 0.6776], ["O", 0.0774, 0.3333, 0.8997], ["O", 0.1596, 0.0389, 0.6934], ["Al", 0.51, 0.3705, 0.8651], ["O", 0.3631, 0.162, 0.9628], ["Al", 0.6121, 0.8366, 0.7881], ["O", 0.4445, 0.9611, 0.8567], ["O", 0.6629, 0.8311, 0.964], ["O", 0.6187, 0.0401, 0.7184], ["Al", 0.7719, 0.7511, 0.8841], ["O", 0.8372, 0.1712, 0.6419], ["O", 0.2096, 0.4613, 0.8476], ["Al", 0.8647, 0.5241, 0.948], ["Al", 0.5121, 0.8433, 0.948], ["Al", 0.0536, 0.2819, 0.7195], ["O", 0.013, 0.1565, 0.8437], ["Al", 0.0158, 0.6418, 0.8838], ["O", 0.365, 0.1765, 0.7948], ["Al", 0.1555, 0.1721, 0.6666], ["O", 0.0104, 0.5182, 0.9659], ["O", 0.9766, 0.468, 0.6436], ["O", 0.5727, 0.2609, 0.8446], ["O", 0.9515, 0.7624, 0.8779], ["O", 0.9762, 0.5475, 0.8497], ["Al", 0.667, 0.7308, 0.7173], ["O", 0.1158, 0.4512, 0.6985], ["Al", 0.8063, 0.8121, 0.9431], ["Al", 0.7522, 0.2191, 0.7272], ["O", 0.8456, 0.6719, 0.9637], ["O", 0.5331, 0.3627, 0.9054], ["Al", 0.6137, 0.6081, 0.8284], ["O", 0.9849, 0.6488, 0.6963], ["Y", 0.5721, 0.1976, 0.9279], ["O", 0.3263, 0.6706, 0.6414], ["O", 0.168, 0.7554, 0.8013], ["O", 0.6903, 0.581, 0.711], ["Y", 0.2907, 0.6251, 0.8106], ["O", 0.8385, 0.1668, 0.9634], ["O", 0.1723, 0.8615, 0.9629], ["O", 0.8332, 0.3024, 0.6924], ["O", 0.3765, 0.5767, 0.7307], ["O", 0.3034, 0.2734, 0.8675], ["O", 0.0023, 0.1802, 0.6864], ["Y", 0.9924, 0.1496, 0.9344], ["O", 0.3524, 0.6898, 0.964], ["Y", 0.1816, 0.5402, 0.9309], ["O", 0.811, 0.8643, 0.8508], ["Y", 0.4339, 0.8309, 0.7334], ["O", 0.2878, 0.7568, 0.6931], ["Al", 0.4615, 0.3217, 0.6628], ["O", 0.1508, 0.9663, 0.8348], ["O", 0.7046, 0.3671, 0.963], ["Al", 0.2499, 0.3967, 0.8804], ["O", 0.6243, 0.3311, 0.6419], ["O", 0.0185, 0.0158, 0.6426], ["O", 0.7939, 0.9698, 0.796], ["O", 0.1783, 0.2528, 0.741], ["O", 0.6946, 0.3296, 0.7481], ["Al", 0.3288, 0.4284, 0.7527], ["Al", 0.1207, 0.6185, 0.7089], ["O", 0.7104, 0.2047, 0.8921], ["Y", 0.3405, 0.9807, 0.8128], ["O", 0.4927, 0.8421, 0.911], ["Al", 0.3709, 0.8747, 0.892], ["O", 0.005, 0.8466, 0.7707], ["O", 0.1703, 0.8315, 0.6429], ["O", 0.2657, 0.4408, 0.7877], ["O", 0.5547, 0.768, 0.6953], ["O", 0.7422, 0.5915, 0.8068], ["O", 0.8404, 0.8836, 0.7074], ["O", 0.4817, 0.9755, 0.6441], ["O", 0.5007, 0.496, 0.9624], ["Al", 0.9789, 0.3181, 0.6647], ["O", 0.6881, 0.6652, 0.9192], ["Y", 0.0686, 0.0127, 0.8746], ["Y", 0.9042, 0.9741, 0.7534], ["O", 0.4888, 0.4881, 0.6439], ["O", 0.839, 0.6632, 0.6434], ["O", 0.6808, 0.8472, 0.6417]]}, "structure_after_r2scan": {"lattice_angstrom": [[9.228, 5.328, 0.0], [-9.228, 5.328, 0.0], [0.0, 0.0, 45.231]], "sites_fractional": [["Si", 0.993, 0.4915, 0.6068], ["Si", 0.1626, 0.8304, 0.606], ["Si", 0.9992, 0.0005, 0.6061], ["Si", 0.1609, 0.3303, 0.6056], ["Si", 0.3307, 0.6634, 0.6048], ["Si", 0.3273, 0.1647, 0.605], ["Si", 0.4973, 0.4977, 0.6069], ["Si", 0.6673, 0.8329, 0.6065], ["Si", 0.4958, 0.9943, 0.6072], ["Si", 0.6554, 0.3288, 0.6059], ["Si", 0.8304, 0.6633, 0.6071], ["Si", 0.8308, 0.1635, 0.6057], ["C", 0.161, 0.6619, 0.5926], ["C", 0.3305, 0.9979, 0.5927], ["C", 0.1632, 0.1657, 0.5914], ["C", 0.3304, 0.4968, 0.5927], ["C", 0.4983, 0.8308, 0.592], ["C", 0.4937, 0.3311, 0.5913], ["C", 0.6643, 0.6637, 0.593], ["C", 0.8327, 0.999, 0.5918], ["C", 0.6618, 0.1633, 0.5935], ["C", 0.8282, 0.4953, 0.593], ["C", 0.9968, 0.8313, 0.5928], ["C", 0.9965, 0.3305, 0.5915], ["Si", 0.1651, 0.6655, 0.5505], ["Si", 0.3331, 0.9996, 0.5506], ["Si", 0.1658, 0.1666, 0.55], ["Si", 0.3331, 0.4993, 0.5505], ["Si", 0.5001, 0.8332, 0.5504], ["Si", 0.4989, 0.3332, 0.55], ["Si", 0.6662, 0.6659, 0.5509], ["Si", 0.8336, 0.9999, 0.5504], ["Si", 0.6654, 0.1656, 0.5508], ["Si", 0.8324, 0.4991, 0.5508], ["Si", 0.9993, 0.8329, 0.5507], ["Si", 0.9994, 0.3328, 0.5501], ["C", 0.1667, 0.5, 0.5364], ["C", 0.3333, 0.8333, 0.5364], ["C", 0.1667, 1.0, 0.5364], ["C", 0.3333, 0.3333, 0.5364], ["C", 0.5, 0.6667, 0.5364], ["C", 0.5, 0.1667, 0.5364], ["C", 0.6667, 0.5, 0.5364], ["C", 0.8333, 0.8333, 0.5364], ["C", 0.6667, 1.0, 0.5364], ["C", 0.8333, 0.3333, 0.5364], ["C", 0.0, 0.6667, 0.5364], ["C", 0.0, 0.1667, 0.5364], ["Si", 0.1667, 0.5, 0.4945], ["Si", 0.3333, 0.8333, 0.4945], ["Si", 0.1667, 1.0, 0.4945], ["Si", 0.3333, 0.3333, 0.4945], ["Si", 0.5, 0.6667, 0.4945], ["Si", 0.5, 0.1667, 0.4945], ["Si", 0.6667, 0.5, 0.4945], ["Si", 0.8333, 0.8333, 0.4945], ["Si", 0.6667, 1.0, 0.4945], ["Si", 0.8333, 0.3333, 0.4945], ["Si", 0.0, 0.6667, 0.4945], ["Si", 0.0, 0.1667, 0.4945], ["C", 0.1667, 0.6667, 0.4806], ["C", 0.3333, 0.0, 0.4806], ["C", 0.1667, 0.1667, 0.4806], ["C", 0.3333, 0.5, 0.4806], ["C", 0.5, 0.8333, 0.4806], ["C", 0.5, 0.3333, 0.4806], ["C", 0.6667, 0.6667, 0.4806], ["C", 0.8333, 0.0, 0.4806], ["C", 0.6667, 0.1667, 0.4806], ["C", 0.8333, 0.5, 0.4806], ["C", 0.0, 0.8333, 0.4806], ["C", 0.0, 0.3333, 0.4806], ["Si", 0.1667, 0.6667, 0.4389], ["Si", 0.3333, 0.0, 0.4389], ["Si", 0.1667, 0.1667, 0.4389], ["Si", 0.3333, 0.5, 0.4389], ["Si", 0.5, 0.8333, 0.4389], ["Si", 0.5, 0.3333, 0.4389], ["Si", 0.6667, 0.6667, 0.4389], ["Si", 0.8333, 0.0, 0.4389], ["Si", 0.6667, 0.1667, 0.4389], ["Si", 0.8333, 0.5, 0.4389], ["Si", 0.0, 0.8333, 0.4389], ["Si", 0.0, 0.3333, 0.4389], ["C", 1.0, 0.5, 0.4251], ["C", 0.1667, 0.8333, 0.4251], ["C", 0.0, 0.0, 0.4251], ["C", 0.1667, 0.3333, 0.4251], ["C", 0.3333, 0.6667, 0.4251], ["C", 0.3333, 0.1667, 0.4251], ["C", 0.5, 0.5, 0.4251], ["C", 0.6667, 0.8333, 0.4251], ["C", 0.5, 1.0, 0.4251], ["C", 0.6667, 0.3333, 0.4251], ["C", 0.8333, 0.6667, 0.4251], ["C", 0.8333, 0.1667, 0.4251], ["Si", 1.0, 0.5, 0.3832], ["Si", 0.1667, 0.8333, 0.3832], ["Si", 0.0, 0.0, 0.3832], ["Si", 0.1667, 0.3333, 0.3832], ["Si", 0.3333, 0.6667, 0.3832], ["Si", 0.3333, 0.1667, 0.3832], ["Si", 0.5, 0.5, 0.3832], ["Si", 0.6667, 0.8333, 0.3832], ["Si", 0.5, 1.0, 0.3832], ["Si", 0.6667, 0.3333, 0.3832], ["Si", 0.8333, 0.6667, 0.3832], ["Si", 0.8333, 0.1667, 0.3832], ["C", 0.1667, 0.6667, 0.3693], ["C", 0.3333, 0.0, 0.3693], ["C", 0.1667, 0.1667, 0.3693], ["C", 0.3333, 0.5, 0.3693], ["C", 0.5, 0.8333, 0.3693], ["C", 0.5, 0.3333, 0.3693], ["C", 0.6667, 0.6667, 0.3693], ["C", 0.8333, 0.0, 0.3693], ["C", 0.6667, 0.1667, 0.3693], ["C", 0.8333, 0.5, 0.3693], ["C", 0.0, 0.8333, 0.3693], ["C", 0.0, 0.3333, 0.3693], ["H", 0.1667, 0.6667, 0.3456], ["H", 0.3333, 0.0, 0.3456], ["H", 0.1667, 0.1667, 0.3456], ["H", 0.3333, 0.5, 0.3456], ["H", 0.5, 0.8333, 0.3456], ["H", 0.5, 0.3333, 0.3456], ["H", 0.6667, 0.6667, 0.3456], ["H", 0.8333, 0.0, 0.3456], ["H", 0.6667, 0.1667, 0.3456], ["H", 0.8333, 0.5, 0.3456], ["H", 0.0, 0.8333, 0.3456], ["H", 0.0, 0.3333, 0.3456], ["Si", 0.0066, 0.5037, 0.0019], ["Si", 0.1708, 0.8403, 0.9987], ["Si", 0.9938, 0.9936, 0.0003], ["Si", 0.1669, 0.3362, 0.9979], ["Si", 0.3375, 0.67, 0.0007], ["Si", 0.3416, 0.168, 0.9984], ["Si", 0.5014, 0.4996, 0.9978], ["Si", 0.6696, 0.835, 0.0014], ["Si", 0.505, 0.0033, 0.0004], ["Si", 0.6744, 0.3401, 0.9998], ["Si", 0.8386, 0.6699, 0.0011], ["Si", 0.8355, 0.1687, 0.9989], ["C", 0.172, 0.6726, 0.0136], ["C", 0.3377, 0.002, 0.0138], ["C", 0.1682, 0.1662, 0.0108], ["C", 0.3354, 0.5009, 0.0127], ["C", 0.5036, 0.8356, 0.0143], ["C", 0.5045, 0.3361, 0.0128], ["C", 0.669, 0.667, 0.0132], ["C", 0.8334, 0.002, 0.0146], ["C", 0.6701, 0.1712, 0.0132], ["C", 0.8384, 0.5039, 0.0144], ["C", 0.0032, 0.8343, 0.0144], ["C", 0.0022, 0.3346, 0.0139], ["Si", 0.1678, 0.6682, 0.0555], ["Si", 0.3339, 0.0002, 0.0554], ["Si", 0.1668, 0.1665, 0.0545], ["Si", 0.3333, 0.4996, 0.055], ["Si", 0.5005, 0.8337, 0.056], ["Si", 0.5006, 0.3335, 0.055], ["Si", 0.6668, 0.6664, 0.0554], ["Si", 0.8332, 0.0005, 0.0559], ["Si", 0.6671, 0.1676, 0.0553], ["Si", 0.8339, 0.5005, 0.056], ["Si", 0.0007, 0.8334, 0.0558], ["Si", 0.0003, 0.3331, 0.0555], ["C", 0.1667, 0.5, 0.0695], ["C", 0.3333, 0.8333, 0.0695], ["C", 0.1667, 1.0, 0.0695], ["C", 0.3333, 0.3333, 0.0695], ["C", 0.5, 0.6667, 0.0695], ["C", 0.5, 0.1667, 0.0695], ["C", 0.6667, 0.5, 0.0695], ["C", 0.8333, 0.8333, 0.0695], ["C", 0.6667, 1.0, 0.0695], ["C", 0.8333, 0.3333, 0.0695], ["C", 0.0, 0.6667, 0.0695], ["C", 0.0, 0.1667, 0.0695], ["Si", 0.1667, 0.5, 0.1113], ["Si", 0.3333, 0.8333, 0.1113], ["Si", 0.1667, 1.0, 0.1113], ["Si", 0.3333, 0.3333, 0.1113], ["Si", 0.5, 0.6667, 0.1113], ["Si", 0.5, 0.1667, 0.1113], ["Si", 0.6667, 0.5, 0.1113], ["Si", 0.8333, 0.8333, 0.1113], ["Si", 0.6667, 1.0, 0.1113], ["Si", 0.8333, 0.3333, 0.1113], ["Si", 0.0, 0.6667, 0.1113], ["Si", 0.0, 0.1667, 0.1113], ["C", 0.1667, 0.6667, 0.1253], ["C", 0.3333, 0.0, 0.1253], ["C", 0.1667, 0.1667, 0.1253], ["C", 0.3333, 0.5, 0.1253], ["C", 0.5, 0.8333, 0.1253], ["C", 0.5, 0.3333, 0.1253], ["C", 0.6667, 0.6667, 0.1253], ["C", 0.8333, 0.0, 0.1253], ["C", 0.6667, 0.1667, 0.1253], ["C", 0.8333, 0.5, 0.1253], ["C", 0.0, 0.8333, 0.1253], ["C", 0.0, 0.3333, 0.1253], ["Si", 0.1667, 0.6667, 0.167], ["Si", 0.3333, 0.0, 0.167], ["Si", 0.1667, 0.1667, 0.167], ["Si", 0.3333, 0.5, 0.167], ["Si", 0.5, 0.8333, 0.167], ["Si", 0.5, 0.3333, 0.167], ["Si", 0.6667, 0.6667, 0.167], ["Si", 0.8333, 0.0, 0.167], ["Si", 0.6667, 0.1667, 0.167], ["Si", 0.8333, 0.5, 0.167], ["Si", 0.0, 0.8333, 0.167], ["Si", 0.0, 0.3333, 0.167], ["C", 1.0, 0.5, 0.1808], ["C", 0.1667, 0.8333, 0.1808], ["C", 0.0, 0.0, 0.1808], ["C", 0.1667, 0.3333, 0.1808], ["C", 0.3333, 0.6667, 0.1808], ["C", 0.3333, 0.1667, 0.1808], ["C", 0.5, 0.5, 0.1808], ["C", 0.6667, 0.8333, 0.1808], ["C", 0.5, 1.0, 0.1808], ["C", 0.6667, 0.3333, 0.1808], ["C", 0.8333, 0.6667, 0.1808], ["C", 0.8333, 0.1667, 0.1808], ["Si", 1.0, 0.5, 0.2227], ["Si", 0.1667, 0.8333, 0.2227], ["Si", 0.0, 0.0, 0.2227], ["Si", 0.1667, 0.3333, 0.2227], ["Si", 0.3333, 0.6667, 0.2227], ["Si", 0.3333, 0.1667, 0.2227], ["Si", 0.5, 0.5, 0.2227], ["Si", 0.6667, 0.8333, 0.2227], ["Si", 0.5, 1.0, 0.2227], ["Si", 0.6667, 0.3333, 0.2227], ["Si", 0.8333, 0.6667, 0.2227], ["Si", 0.8333, 0.1667, 0.2227], ["C", 0.1667, 0.6667, 0.2366], ["C", 0.3333, 0.0, 0.2366], ["C", 0.1667, 0.1667, 0.2366], ["C", 0.3333, 0.5, 0.2366], ["C", 0.5, 0.8333, 0.2366], ["C", 0.5, 0.3333, 0.2366], ["C", 0.6667, 0.6667, 0.2366], ["C", 0.8333, 0.0, 0.2366], ["C", 0.6667, 0.1667, 0.2366], ["C", 0.8333, 0.5, 0.2366], ["C", 0.0, 0.8333, 0.2366], ["C", 0.0, 0.3333, 0.2366], ["H", 0.1667, 0.6667, 0.2603], ["H", 0.3333, 0.0, 0.2603], ["H", 0.1667, 0.1667, 0.2603], ["H", 0.3333, 0.5, 0.2603], ["H", 0.5, 0.8333, 0.2603], ["H", 0.5, 0.3333, 0.2603], ["H", 0.6667, 0.6667, 0.2603], ["H", 0.8333, 0.0, 0.2603], ["H", 0.6667, 0.1667, 0.2603], ["H", 0.8333, 0.5, 0.2603], ["H", 0.0, 0.8333, 0.2603], ["H", 0.0, 0.3333, 0.2603], ["Al", 0.3217, 0.8191, 0.6571], ["Y", 0.9895, 0.8344, 0.6755], ["Y", 0.9703, 0.7355, 0.8215], ["O", 0.3016, 0.9496, 0.7482], ["Al", 0.2432, 0.0138, 0.9392], ["O", 0.6614, 0.7924, 0.7529], ["Y", 0.5923, 0.3471, 0.7951], ["Al", 0.5171, 0.4996, 0.9238], ["Al", 0.6125, 0.4075, 0.7277], ["Y", 0.9418, 0.3252, 0.8617], ["O", 0.9537, 0.9598, 0.965], ["O", 0.9009, 0.1932, 0.7418], ["O", 0.1458, 0.3228, 0.6424], ["O", 0.1538, 0.6543, 0.746], ["O", 0.8614, 0.9178, 0.9091], ["O", 0.1479, 0.0775, 0.9192], ["Y", 0.8005, 0.4709, 0.6731], ["O", 0.4774, 0.4181, 0.8258], ["O", 0.5354, 0.6971, 0.8153], ["O", 0.5175, 0.9959, 0.964], ["O", 0.3608, 0.0073, 0.9123], ["O", 0.4615, 0.8518, 0.7845], ["O", 0.3191, 0.1765, 0.6415], ["O", 0.539, 0.2922, 0.6968], ["Y", 0.3188, 0.1426, 0.7257], ["O", 0.7541, 0.1244, 0.8392], ["Al", 0.1444, 0.7974, 0.7625], ["O", 0.476, 0.3813, 0.7528], ["Y", 0.2443, 0.2596, 0.8188], ["O", 0.6398, 0.5752, 0.8655], ["O", 0.9248, 0.516, 0.9129], ["O", 0.3183, 0.3193, 0.6858], ["O", 0.1547, 0.3434, 0.9618], ["Y", 0.3652, 0.5502, 0.6799], ["Al", 0.8358, 0.017, 0.8328], ["O", 0.1986, 0.7057, 0.8942], ["Al", 0.6127, 0.1218, 0.8599], ["O", 0.3632, 0.5029, 0.9087], ["Y", 0.7305, 0.9891, 0.6774], ["O", 0.0784, 0.3288, 0.8994], ["O", 0.1639, 0.0355, 0.6926], ["Al", 0.5128, 0.3656, 0.8651], ["O", 0.3633, 0.1598, 0.9627], ["Al", 0.6147, 0.831, 0.788], ["O", 0.4439, 0.9536, 0.8571], ["O", 0.662, 0.8282, 0.9638], ["O", 0.6214, 0.0347, 0.718], ["Al", 0.7731, 0.7461, 0.8838], ["O", 0.8389, 0.1679, 0.6418], ["O", 0.2103, 0.4562, 0.8473], ["Al", 0.8632, 0.5209, 0.9479], ["Al", 0.5106, 0.8395, 0.948], ["Al", 0.0567, 0.2779, 0.7193], ["O", 0.0147, 0.1501, 0.8434], ["Al", 0.0141, 0.6353, 0.8838], ["O", 0.3681, 0.1704, 0.7947], ["Al", 0.1579, 0.1688, 0.6662], ["O", 0.0101, 0.5171, 0.9656], ["O", 0.977, 0.4634, 0.6433], ["O", 0.5735, 0.2534, 0.845], ["O", 0.9527, 0.7577, 0.8775], ["O", 0.9769, 0.5416, 0.8497], ["Al", 0.6699, 0.7259, 0.7171], ["O", 0.1167, 0.4467, 0.6981], ["Al", 0.8051, 0.809, 0.943], ["Al", 0.7542, 0.2136, 0.7269], ["O", 0.8443, 0.6691, 0.9636], ["O", 0.5345, 0.3587, 0.9055], ["Al", 0.6167, 0.602, 0.8281], ["O", 0.9883, 0.6454, 0.6957], ["Y", 0.5737, 0.193, 0.9283], ["O", 0.3272, 0.6678, 0.6413], ["O", 0.1703, 0.7512, 0.801], ["O", 0.6917, 0.5753, 0.7107], ["Y", 0.2931, 0.6187, 0.8103], ["O", 0.8379, 0.164, 0.9632], ["O", 0.1718, 0.8596, 0.9628], ["O", 0.8347, 0.2979, 0.6922], ["O", 0.3771, 0.5707, 0.7305], ["O", 0.3063, 0.271, 0.8673], ["O", 0.0052, 0.1763, 0.6862], ["Y", 0.9918, 0.1463, 0.9345], ["O", 0.3512, 0.6866, 0.9639], ["Y", 0.1821, 0.5346, 0.9312], ["O", 0.8122, 0.8584, 0.8504], ["Y", 0.4372, 0.8257, 0.7333], ["O", 0.2901, 0.7518, 0.693], ["Al", 0.4632, 0.3191, 0.6625], ["O", 0.1524, 0.9626, 0.8347], ["O", 0.7038, 0.3642, 0.9629], ["Al", 0.2513, 0.3933, 0.8801], ["O", 0.6261, 0.3294, 0.6418], ["O", 0.0197, 0.0125, 0.6424], ["O", 0.796, 0.9656, 0.7957], ["O", 0.1804, 0.2473, 0.7408], ["O", 0.6959, 0.3231, 0.7477], ["Al", 0.3313, 0.4226, 0.7525], ["Al", 0.1225, 0.6141, 0.7088], ["O", 0.7098, 0.196, 0.8926], ["Y", 0.3425, 0.9756, 0.8132], ["O", 0.4924, 0.8369, 0.911], ["Al", 0.3696, 0.8684, 0.8923], ["O", 0.0101, 0.8461, 0.7703], ["O", 0.1712, 0.8282, 0.6428], ["O", 0.2684, 0.4333, 0.7876], ["O", 0.5575, 0.7632, 0.6952], ["O", 0.7456, 0.5864, 0.8064], ["O", 0.8428, 0.8788, 0.7073], ["O", 0.4801, 0.972, 0.6437], ["O", 0.5008, 0.494, 0.9624], ["Al", 0.9811, 0.3145, 0.6644], ["O", 0.6879, 0.6616, 0.9189], ["Y", 0.0702, 0.0088, 0.8746], ["Y", 0.9057, 0.9703, 0.7531], ["O", 0.4891, 0.4848, 0.6436], ["O", 0.8404, 0.6603, 0.6432], ["O", 0.6807, 0.8441, 0.6416]]}, "definitions": "The barrier for holes is the channel's valence edge less the insulator's, and that for electrons is the insulator's conduction edge less the channel's. By our own rule, the glass's valence edge passes over one filled level for every 20 anions, which in oxides usually puts it 0.2 to 0.7 eV under the highest, and with nitrogen can put it further. Its conduction edge passes over up to as many empty levels that are spread over fewer than ten atoms.", "run_times": ["r²SCAN and HSE06 on the channel's crystal (8 atoms): 8 s on 16 vCPUs (Intel Xeon).", "melt, quench and vibrations of the glass with PET-MAD, 6 runs (110 atoms): 780 to 2,327 s each on 4 vCPUs (AMD EPYC, Intel Xeon).", "r²SCAN relaxation of the glass in the DFT code, 6 runs (110 atoms): 88 to 298 s each on 16 vCPUs (AMD EPYC, Intel Xeon).", "levels of the glass in the DFT code, once with HSE06 and twice with dielectric-dependent PBE0, 6 runs (110 atoms): 151 to 569 s each on 16 vCPUs (AMD EPYC).", "melt and quench of the insulator on the channel with PET-MAD, 10 runs (285 atoms): 1,357 to 2,063 s each on 16 vCPUs (AMD EPYC, Intel Xeon).", "r²SCAN relaxation of the stack in the DFT code, 10 runs (381 atoms): 159 to 447 s each on 16 vCPUs (AMD EPYC, Intel Xeon)."]}